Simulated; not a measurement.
{"formula": "RhPS", "space_group": "P2_13", "property": "Raman spectrum", "method": {"name": "harmonic modes at Γ, from force constants, Born charges and Raman tensors by perturbation theory in r²SCAN, with Placzek's formula for a powder's areas at 532 nm and 300 K, off resonance", "program": "The DFT code, with our own scripts for the modes, their symmetries and their areas", "known_error": "In our tests on 40 insulators, half of 110 measured Raman lines were met within 1.4%, and nine in ten within 7%; the line of largest area was the one that is measured strongest in 8 of 10 crystals (whose spectra we took from memory), and no efficiency was set against a measured one."}, "notes": ["Strongest means of largest area. Widths aren't calculated, and a narrow line may stand taller.", "Only a few kinds of bond are examined in naming a mode's motion, so it may also stretch others.", "Polar modes are given at their transverse frequencies, with only the Raman area that is scattered within about 15 cm⁻¹ of those. Their longitudinal and oblique waves scatter at other frequencies, and are left out of the lines, the total and the shares.", "Stability away from Γ wasn't calculated.", "The remaining notes are on the crystal's structure and ground state.", "The gap in r²SCAN is typically 20 to 30% too narrow, by our tests."], "caution": "Some of these results are doubtful; see the notes after them.", "values": {"lines_allowed_by_symmetry": 14, "strongest_line_cm-1": 437, "strongest_line_percent_of_area": 52, "strongest_line_efficiency_1e-9_per_cm_per_sr": 6700, "total_efficiency_1e-9_per_cm_per_sr": 13000, "lines": [{"frequency_cm-1": 168, "symmetry": "A", "area_percent_of_strongest": 3, "kinetic_energy_and_motion": "Rh 80%"}, {"frequency_cm-1": 171, "symmetry": "T", "area_percent_of_strongest": "<1", "kinetic_energy_and_motion": "Rh 79%"}, {"frequency_cm-1": 183, "symmetry": "E", "area_percent_of_strongest": 8, "kinetic_energy_and_motion": "Rh 81%"}, {"frequency_cm-1": 225, "symmetry": "T", "area_percent_of_strongest": 4, "kinetic_energy_and_motion": "Rh 97%"}, {"frequency_cm-1": 303, "symmetry": "A", "area_percent_of_strongest": 9, "kinetic_energy_and_motion": "S 42%, P 39%, Rh 20%"}, {"frequency_cm-1": 315, "symmetry": "T", "area_percent_of_strongest": 6, "kinetic_energy_and_motion": "S 45%, P 35%, Rh 20%"}, {"frequency_cm-1": 330, "symmetry": "E", "area_percent_of_strongest": 4, "kinetic_energy_and_motion": "S 90%"}, {"frequency_cm-1": 337, "symmetry": "T", "area_percent_of_strongest": 5, "kinetic_energy_and_motion": "S 92%"}, {"frequency_cm-1": 346, "symmetry": "T", "area_percent_of_strongest": 1, "kinetic_energy_and_motion": "S 64%, Rh 18%, P 18%"}, {"frequency_cm-1": 365, "symmetry": "E", "area_percent_of_strongest": 50, "kinetic_energy_and_motion": "P 90%"}, {"frequency_cm-1": 381, "symmetry": "T", "area_percent_of_strongest": "<1", "kinetic_energy_and_motion": "P 80%, Rh 16%"}, {"frequency_cm-1": 415, "symmetry": "T", "area_percent_of_strongest": 3, "kinetic_energy_and_motion": "P 80%, S 16%"}, {"frequency_cm-1": 437, "symmetry": "A", "area_percent_of_strongest": 100, "kinetic_energy_and_motion": "P 51%, S 49%; stretches P–S"}, {"frequency_cm-1": 468, "symmetry": "T", "area_percent_of_strongest": "<1", "kinetic_energy_and_motion": "P 53%, S 47%; stretches P–S"}], "optical_modes_by_where_symmetry_allows_them": {"Raman": "3A + 3E", "Raman and infrared": "8T"}, "mean_electronic_permittivity": 15.65}, "structure": {"cell": {"a": 5.664}, "sites": [["Rh", "4a", 0.0065, 0.0065, 0.0065], ["P", "4a", 0.6097, 0.6097, 0.6097], ["S", "4a", 0.39, 0.39, 0.39]], "relaxed_in": "r²SCAN", "starting_structure": "a calculated one from the Materials Project"}, "ground_state": {"method": "r²SCAN", "program": "dft", "energy_above_hull_meV_per_atom": 17, "magnetic_order": "none"}, "notes_on_the_results": {"notes": ["In the vibration at 437 cm⁻¹, with the largest move of an atom taken as 0.1 Å, the first-order changes of length include +0.20 Å for P–S (2.15 Å long), −0.02 Å for Rh–P (2.35 Å long) and −0.02 Å for Rh–S (2.41 Å long).", "With a least direct gap of only 1.93 eV in r²SCAN, the Raman strengths are rough, and in our test a gap of 1.2 eV gave ZnO the wrong strongest line. They grow fast as a gap narrows, so any error in the gap shows in them, and a laser of 2.33 eV that is near the real gap, or above it, gives other strengths, by resonance.", "The remaining notes are on the crystal's structure and ground state.", "The crystal lies 17 meV per atom above another structure of this formula, one from Alexandria in space group Pca2_1."]}, "run_times": {"this_property": ["r²SCAN DFPT Γ-point phonons, permittivity and Born charges with their ground state (12 atoms, 5×5×5 k-mesh, further k-points of its own for the field's response): 28 s on 16 vCPUs (AMD EPYC).", "r²SCAN DFPT Raman tensors and χ⁽²⁾ with their ground state (12 atoms, 4×4×4 k-mesh, further k-points of its own for the field's response): 88 s on 16 vCPUs (AMD EPYC).", "Together these used 31 vCPU-minutes."]}}